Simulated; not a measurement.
{"formula": "Ba3InGaSi2", "space_group": "Imm2", "property": "optical response and colour of a metal", "method": {"name": "r²SCAN", "program": "dft", "known_error": "In our tests on 21 metals, its reflectance near 633 nm missed the measured one by 4 percentage points in the median, but by 19 to 28 in copper, TiN and AuAl₂, and in an earlier test by 38 in VN."}, "notes": ["The spectrum is that of independent particles, without local fields or spin–orbit coupling. The free electrons' damping isn't calculated, but taken as 0.1 eV. The transitions between bands are smeared by 0.1 eV, and their lifetimes, which would smooth peaks and dips, are left out.", "A reflectance is a flat surface's at normal incidence, and the colour is that of its mirror reflection in daylight. They and ε are means over polarisations. The film is free-standing and has that mean ε, and the sunlight is AM1.5G. The sphere is far smaller than the wavelength, and a value for a range is a mean over photon energy.", "The lowest plasmon is taken as the first energy at which ε₁ rises through zero with an ε₂ under 2, or under 5 if that zero is sharp. The strongest peak of energy loss can lie far higher. Over 8 eV ε₁ often grazes zero, so the plasmon can be many eV wide, and another zero could have counted. Its energy hasn't been tested against measurement."], "values": {"unscreened_plasma_energy_of_free_electrons_eV": 2.16, "least_unscreened_plasma_energy_over_polarisations_eV": 0.68, "polarisation_of_plasmon_and_onset": "along a", "lowest_plasmon_eV": 10.46, "interband_onset_eV": null, "reflectance_percent": {"450 nm": 44, "550 nm": 41, "633 nm": 41, "650 nm": 41}, "permittivity_at_633_nm": {"ε1": 8.8, "ε2": 14}, "interband_ε2": {"0.5 eV": 7.0, "0.75 eV": 7.1, "1 eV": 12, "1.25 eV": 12, "1.5 eV": 11, "2 eV": 14, "3 eV": 14, "5 eV": 5.9}, "colour_CIELAB": {"L*": 70, "a*": 1, "b*": -3, "C*": 3}, "sunlight_absorbed_by_an_opaque_piece_percent": 59, "daylight_through_a_10_nm_film_percent": 31, "width_of_hyperbolic_range_eV": 0.27, "absorption_of_a_small_sphere_in_water_um2_per_um3": {"400 to 700 nm": 12, "700 to 1350 nm": 4.8}, "mean_interband_ε2_from_800_to_2500_nm": 10}, "structure": {"cell": {"a": 4.372, "b": 5.124, "c": 20.206}, "sites": [["Ba", "2a", 0, 0, 0], ["Ba", "2a", 0, 0, 0.3689], ["Ba", "2b", 0, 0.5, 0.6789], ["In", "2b", 0, 0.5, 0.2461], ["Ga", "2b", 0, 0.5, 0.1147], ["Si", "2a", 0, 0, 0.5491], ["Si", "2a", 0, 0, 0.8217]], "relaxed_in": "r²SCAN", "starting_structure": "a calculated one from the Open Quantum Materials Database"}, "ground_state": {"method": "r²SCAN", "program": "dft", "energy_above_hull_meV_per_atom": 38, "magnetic_order": "none"}, "notes_on_the_results": {"notes": ["The free electrons' plasma energy is 2.16 eV (3.1 along a, 2.0 along b and 0.7 along c). The plasmon is given for light polarised along a, where the crystal conducts best. That polarisation's ε₁ first rises through zero at 0.68 eV, but with an ε₂ of 6.5 that is too damped to count as a plasmon. The lowest zero that is sharp, or has little loss, is the plasmon at 10.46 eV.", "Up to 8 eV, the mean ε₂ of the transitions between bands has a local peak of 15 at 2.9 eV. For light polarised along a, the ε₂ of the transitions between bands is already over 1 at 0.3 eV, the lowest energy that is looked at, so no onset is given. A clear window, in which it stays under 1 just above the plasmon, is looked for only where the plasmon lies under 5 eV.", "At 633 nm, by axis, ε is 8.5 + 19i along a, 7.7 + 8.5i along b and 10 + 14i along c. Depending on the polarisation, it reflects 48% along a, 34% along b and 42% along c, a contrast of 14 points.", "Between 0.5 and 5 eV, a small sphere of it in water absorbs with its most prominent peak at 0.63 eV, where its cross-section for each volume is 6.3 μm² per μm³ and ε is −2.9 + 7.0i for the polarisation that absorbs most. By 5 eV that cross-section has risen further, to 92. The sphere's plasmon needs ε₁ near −3.5 and a small ε₂.", "From 0.3 eV, the lowest energy that is looked at, to 0.57 eV the crystal is hyperbolic: ε₁ is negative for one polarisation and positive for another, and in both larger in size than ε₂. The loss matters least at 0.36 eV, where ε is −48 + 20i along a, −21 + 20i along b and 27 + 8.4i along c. Its upper end is set by the negative ε₁, and just beyond it ε is −6.9 + 7.6i along a."]}, "run_times": {"this_property": ["r²SCAN single point with independent-particle optics (7 atoms, 320 k-points, 160-point k-mesh for the optics, 109 bands, k·p interpolation between the k-points): 99 s on 4 vCPUs (AMD EPYC)."]}}